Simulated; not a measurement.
{"formula": "LaCu2SbAs", "space_group": "P4/nmm", "property": "Bader charges", "method": {"name": "r²SCAN, with Bader's analysis of the density", "program": "our DFT code", "known_error": "In our tests on over 100 crystals, our DFT code's and VASP's mean charges of an element differed by 0.01 e in the median, and by about 0.3 e at most, in perchlorates, where our DFT code's match a calculation with all the electrons."}, "notes": ["Sites are numbered by element in the order of the structure's list, and are given only where an element's atoms differ by 0.05 e or more.", "A Bader charge is not an oxidation state: in a salt it's usually smaller, and in an alloy it also counts how the atoms share the space.", "Our own script averages the atoms' charges, and gives any maximum of the density on a bond between two like atoms of a non-metal or metalloid to those atoms.", "Electrons between the atoms, as in an electride, count as an atom's unless the density has a maximum there.", "The values leave out spin–orbit coupling."], "values": {"mean_charges_e": {"La": 1.61, "Cu": -0.04, "Sb": -0.77, "As": -0.75}, "charges_of_unlike_sites_e": {"Cu1": -0.08, "Cu2": -0.01}, "mean_basin_volumes_Å3": {"La": 22.4, "Cu": 14.7, "Sb": 28.4, "As": 21.3}}, "structure": {"origin_choice": 2, "cell": {"a": 4.513, "c": 9.955}, "sites": [["La", "2c", 0.25, 0.25, 0.2664], ["Cu", "2a", 0.75, 0.25, 0], ["Cu", "2c", 0.25, 0.25, 0.604], ["Sb", "2c", 0.25, 0.25, 0.8611], ["As", "2b", 0.75, 0.25, 0.5]], "relaxed_in": "r²SCAN", "starting_structure": "a calculated one from the Open Quantum Materials Database"}, "ground_state": {"method": "r²SCAN", "program": "our DFT code", "energy_above_hull_meV_per_atom": 60, "magnetic_order": "none"}, "repeats": [{"of": "Bader's analysis", "report": ["The program critic2 divided VASP's r²SCAN density of our DFT code's structure among the atoms by Bader's method.", "Bader charges, in e, as each element's mean: La +1.61, Cu −0.06, Sb −0.75 and As −0.74.", "Where an element's atoms differ, their charges by site are: Cu1 −0.10 and Cu2 −0.01."]}], "run_times": {"this_property": ["Our DFT code, r²SCAN single point with Bader charges (10 atoms, 432 k-points): 36 s on 4 vCPUs (AMD EPYC)."]}}